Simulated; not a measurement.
{"material": "Ga0.75Sc0.25N with La on 8.33% of the cation sites, stress-free", "series": ["Wurtzites with 4 La on cation sites, in a cell of 48 formula units, stress-free: the host changes", "Ga0.75Sc0.25N with 4 X on cation sites, in a cell of 48 formula units, stress-free: the element X changes", "Ga0.75Sc0.25N with n La on cation sites, in a cell of 48 formula units, stress-free: the number n changes"], "method": "Plane-wave PAW DFT in our DFT code, with static nuclei, in a neutral periodic cell of 48 formula units, Ga32Sc12La4N48. Structures were searched with the learned potential PET-MAD, which also proposed the steps, and relaxed on r²SCAN+rVV10's forces at the k-point (¼, ¼, ¼). Values in r²SCAN, PBEsol and LDA are each relaxed again in that functional, on its own lattice, and HSE06's are single points on the r²SCAN+rVV10 structures. Energies, gaps and charges are taken on four k-points that include Γ, after a search for lower electronic states, which also tries spin in the main method, and in the others if the gap is narrow. A gap is between the last filled and the first empty level there, a defect's included. The smooth cutoff is centred at 570 eV, or 510 eV in HSE06. The cell's size and c/a are free, and it keeps its hexagonal or cubic shape. The cations are in one fixed quasi-random arrangement. Coordinations are Hoppe's effective ones, with their weighted bond lengths. The layered structure is the wurtzite's own cell, relaxed with each column's mean buckling held at zero, so it needn't be a minimum. Rock salt and zinc blende have a quasi-random arrangement of their own. Two cells' levels are lined up by the mean electrostatic potential at their N atoms. There is no vibrational, surface or interface energy.", "known_errors": ["The checks against measurements give mean differences, for r²SCAN+rVV10 unless another method is named. Our marks were set beforehand. A value's is in brackets, and changes between compositions or stresses have to be within 50% of their size, with 80% going the right way.", "The lattice constant a, against AlScN and GaScN films: 0.8% off on 13 values (mark 1%); the changes are 31% off; 9 of 9 go the right way. This met our marks.", "The ratio c/a, against AlScN, AlBN, GaScN and ZnMgO films: 0.9% off on 20 values (mark 1.5%); the changes are 33% off; 12 of 12 go the right way. This met our marks.", "The HSE06 gap, against AlScN, AlBN, AlYN and ZnMgO films: 12% off on 13 values (mark 10%); the changes are 39% off; 7 of 8 go the right way. This missed our marks.", "The dopant's share past which rock salt is lower than wurtzite, against where it first appears in films: 33% off on 4 values (mark 25%). This missed our marks. It's 49% against 35 to 40% in AlScN, 37% against 58% in ZnMgO, and 19% against 30% in AlCrN.", "Other dopants weren't checked, nor the effects of vacancies or strain.", "VASP's r²SCAN+rVV10 differs by 1% on 7 energies (of 339 meV per formula unit on average).", "In undoped crystals, on 33 energies (of 350 meV per formula unit on average), the differences from the RPA are 3% for r²SCAN+rVV10, 5% for r²SCAN, 9% for PBEsol, 6% for LDA and 4% for HSE06.", "A doped cell's stress-free phases are searched twice, the second time harder. So a lower form may remain.", "Another quasi-random arrangement of the dopants changed 36 energies between phases by 5% on average, and 27 meV per formula unit at most."], "doubts": ["Some of these results are doubtful; see the notes after them."], "energy_over_the_wurtzite_phase_meV_per_formula_unit": {"layered hexagonal (held flat)": {"r²SCAN+rVV10": 256.1, "r²SCAN": 263.7, "PBEsol": 229.4, "LDA": 235.7, "HSE06": 260.2, "methods_agree_on_the_sign": "yes"}, "rock salt": {"r²SCAN+rVV10": 422.3, "PBEsol": 390.9, "LDA": 389.0, "HSE06": 477.3, "methods_agree_on_the_sign": "yes among these, but there is no value in r²SCAN"}, "zinc blende": {"r²SCAN+rVV10": 60.8, "r²SCAN": 60.1, "PBEsol": 56.2, "LDA": 57.2, "HSE06": 64.9, "methods_agree_on_the_sign": "yes"}}, "lowest_of_these": {"r²SCAN+rVV10": "wurtzite", "r²SCAN": "wurtzite", "PBEsol": "wurtzite", "LDA": "wurtzite", "HSE06": "wurtzite"}, "changes": {"from": "GaN with Sc on 25% of the cation sites, stress-free", "the layered hexagonal (held flat) phase's energy over the wurtzite phase's, in meV per formula unit": {"r²SCAN+rVV10": -12.1, "r²SCAN": -15.1, "PBEsol": -18.9, "LDA": -16.4, "HSE06": -15.9, "methods_agree_on_the_sign": "yes"}, "the rock salt phase's energy over the wurtzite phase's, in meV per formula unit": {"r²SCAN+rVV10": -50.1, "PBEsol": -55.9, "LDA": -54.6, "HSE06": -59.5, "methods_agree_on_the_sign": "yes among these, but there is no value in r²SCAN"}, "the zinc blende phase's energy over the wurtzite phase's, in meV per formula unit": {"r²SCAN+rVV10": 8.9, "r²SCAN": 8.5, "PBEsol": 9.4, "LDA": 10.1, "HSE06": 8.3, "methods_agree_on_the_sign": "yes"}, "the wurtzite phase's gap, in eV": {"r²SCAN+rVV10": -0.61, "r²SCAN": -0.6, "PBEsol": -0.6, "LDA": -0.67, "HSE06": -0.58, "methods_agree_on_the_sign": "yes"}, "the wurtzite phase's last filled and first empty levels, in eV": {"HSE06": [0.21, -0.37]}}, "phases": {"wurtzite": {"search": "PET-MAD relaxed 51 starts, of which 51 kept this phase, and r²SCAN+rVV10 refined 2.", "r²SCAN+rVV10": {"a_A": 3.34, "c_A": 5.245, "c_over_a": 1.571, "mean_u": 0.3877, "least_and_most_buckling_of_a_column_A": [0.32, 0.7], "volume_per_cation_site_A3": 25.33, "by_element": {"Ga": {"coordination": 4.0, "bond_A": 1.965, "bader_charge_e": 1.63}, "La": {"coordination": 4.0, "bond_A": 2.333, "bader_charge_e": 1.83}, "Sc": {"coordination": 4.0, "bond_A": 2.091, "bader_charge_e": 1.89}, "N": {"coordination": 3.7, "bond_A": 1.999, "bader_charge_e": -1.71}}}, "r²SCAN": {"a_A": 3.346, "c_A": 5.264}, "PBEsol": {"a_A": 3.34, "c_A": 5.242}, "LDA": {"a_A": 3.31, "c_A": 5.19}, "gap_eV": {"r²SCAN+rVV10": 2.22, "r²SCAN": 2.23, "PBEsol": 1.78, "LDA": 1.92, "HSE06": 3.08}}, "layered hexagonal (held flat)": {"r²SCAN+rVV10": {"a_A": 3.491, "c_A": 4.685, "c_over_a": 1.342, "mean_u": 0.5, "least_and_most_buckling_of_a_column_A": [0.0, 0.0], "volume_per_cation_site_A3": 24.73, "by_element": {"Ga": {"coordination": 3.8, "bond_A": 1.99, "bader_charge_e": 1.64}, "La": {"coordination": 4.7, "bond_A": 2.35, "bader_charge_e": 1.81}, "Sc": {"coordination": 4.4, "bond_A": 2.125, "bader_charge_e": 1.9}, "N": {"coordination": 3.8, "bond_A": 2.031, "bader_charge_e": -1.72}}}, "r²SCAN": {"a_A": 3.494, "c_A": 4.717}, "PBEsol": {"a_A": 3.495, "c_A": 4.663}, "LDA": {"a_A": 3.466, "c_A": 4.612}, "gap_eV": {"r²SCAN+rVV10": 1.67, "r²SCAN": 1.67, "PBEsol": 1.28, "LDA": 1.44, "HSE06": 2.4}, "last_filled_and_first_empty_levels'_shifts_from_the_wurtzite_phase_eV": {"HSE06": [0.5, -0.17]}}, "rock salt": {"search": "PET-MAD relaxed 75 starts, of which 70 kept this phase, and r²SCAN+rVV10 refined 7.", "r²SCAN+rVV10": {"a_A": 4.47, "volume_per_cation_site_A3": 22.34, "by_element": {"Ga": {"coordination": 4.4, "bond_A": 2.044, "bader_charge_e": 1.63}, "Sc": {"coordination": 5.3, "bond_A": 2.208, "bader_charge_e": 1.91}, "La": {"coordination": 5.5, "bond_A": 2.463, "bader_charge_e": 1.84}, "N": {"coordination": 4.3, "bond_A": 2.086, "bader_charge_e": -1.72}}}, "PBEsol": {"a_A": 4.462}, "LDA": {"a_A": 4.421}, "gap_eV": {"r²SCAN+rVV10": 2.01, "PBEsol": 1.57, "LDA": 1.69, "HSE06": 2.73}, "last_filled_and_first_empty_levels'_shifts_from_the_wurtzite_phase_eV": {"HSE06": [0.31, -0.04]}}, "zinc blende": {"search": "PET-MAD relaxed 51 starts, of which 51 kept this phase, and r²SCAN+rVV10 refined 2.", "r²SCAN+rVV10": {"a_A": 4.668, "volume_per_cation_site_A3": 25.43, "by_element": {"Ga": {"coordination": 4.0, "bond_A": 1.969, "bader_charge_e": 1.61}, "Sc": {"coordination": 4.0, "bond_A": 2.078, "bader_charge_e": 1.87}, "La": {"coordination": 4.0, "bond_A": 2.335, "bader_charge_e": 1.82}, "N": {"coordination": 3.7, "bond_A": 2.001, "bader_charge_e": -1.69}}}, "r²SCAN": {"a_A": 4.679}, "PBEsol": {"a_A": 4.667}, "LDA": {"a_A": 4.624}, "gap_eV": {"r²SCAN+rVV10": 2.14, "r²SCAN": 2.15, "PBEsol": 1.71, "LDA": 1.84, "HSE06": 2.98}, "last_filled_and_first_empty_levels'_shifts_from_the_wurtzite_phase_eV": {"HSE06": [-0.11, -0.2]}}}, "r²SCAN+rVV10_structure_of_the_wurtzite_phase": {"cell_A": [[10.019, 0.0, 0.0], [0.0, 11.569, 0.0], [0.0, 0.0, 10.491]], "fractional_positions": {"Ga": "0.0018 0.0032 0.9991; 0.1614 0.2461 0.0127; 0.0001 0.1585 0.2523; 0.1639 0.4030 0.2562; 0.9954 0.9962 0.4993; 0.1585 0.2429 0.4980; 0.9988 0.1474 0.7492; 0.9982 0.4919 0.0198; 0.1649 0.9243 0.2527; 0.9994 0.5019 0.5054; 0.1634 0.7531 0.5156; 0.9924 0.6729 0.7535; 0.1637 0.9189 0.7459; 0.3366 0.1734 0.2603; 0.5052 0.4098 0.2664; 0.5086 0.2440 0.5024; 0.3278 0.4949 0.0210; 0.4992 0.7643 0.9971; 0.5073 0.9242 0.2528; 0.5049 0.7567 0.5015; 0.4986 0.9174 0.7457; 0.8386 0.2398 0.0096; 0.6645 0.1631 0.2534; 0.6716 0.9968 0.5028; 0.8347 0.2343 0.4981; 0.6713 0.1534 0.7472; 0.8322 0.7643 0.9954; 0.8287 0.9275 0.2498; 0.6706 0.5060 0.5064; 0.8357 0.7543 0.5104; 0.6694 0.6869 0.7450; 0.8374 0.9179 0.7494", "La": "0.1782 0.4110 0.7601; 0.0050 0.6802 0.2477; 0.8355 0.4007 0.7440; 0.6521 0.5146 0.9927", "Sc": "0.1669 0.7532 0.9742; 0.3223 0.0005 0.0122; 0.4927 0.2493 0.9938; 0.3327 0.9951 0.4784; 0.3318 0.1520 0.7395; 0.4977 0.4167 0.7236; 0.3389 0.6802 0.2364; 0.3326 0.5045 0.4719; 0.3466 0.6705 0.7439; 0.6689 0.9988 0.9911; 0.8301 0.4044 0.2574; 0.6631 0.6788 0.2588", "N": "0.0004 0.9994 0.1887; 0.1662 0.2401 0.1998; 0.9990 0.1579 0.4366; 0.1534 0.4076 0.4469; 0.9997 0.9902 0.6853; 0.1540 0.2221 0.6797; 0.0013 0.1663 0.9407; 0.1641 0.4151 0.9834; 0.0047 0.4827 0.2050; 0.1892 0.7795 0.1659; 0.0002 0.6688 0.4684; 0.1494 0.9090 0.4386; 0.0050 0.5210 0.6884; 0.1611 0.7536 0.7088; 0.9839 0.6581 0.9508; 0.1572 0.9272 0.9302; 0.3356 0.0077 0.2197; 0.5021 0.2510 0.1990; 0.3351 0.1776 0.4474; 0.5147 0.4098 0.4555; 0.3321 0.9828 0.6790; 0.5128 0.2363 0.6887; 0.3179 0.1669 0.9415; 0.4610 0.4113 0.9222; 0.3350 0.4906 0.2164; 0.5042 0.7689 0.1829; 0.3315 0.6880 0.4404; 0.5169 0.9144 0.4378; 0.3442 0.5136 0.6630; 0.5108 0.7623 0.6845; 0.3477 0.6567 0.9515; 0.4877 0.9214 0.9330; 0.6647 0.0061 0.1915; 0.8334 0.2307 0.1960; 0.6675 0.1599 0.4403; 0.8330 0.4108 0.4664; 0.6671 0.9922 0.6931; 0.8364 0.2086 0.6785; 0.6752 0.1719 0.9344; 0.8450 0.4030 0.9742; 0.6589 0.5025 0.2179; 0.8145 0.7736 0.1791; 0.6718 0.6704 0.4560; 0.8331 0.9160 0.4395; 0.6571 0.5245 0.6993; 0.8361 0.7585 0.6947; 0.6659 0.7071 0.9291; 0.8478 0.9221 0.9346"}}, "notes_on_the_results": {"doubts": ["In r²SCAN, the rock salt phase distorted past our own limit of 0.40 Å rms. It ended 0.41 Å rms from that lattice's sites."]}, "run_times": ["one phase's search with PET-MAD, and its r²SCAN+rVV10 relaxations in our DFT code, 6 runs (96 atoms): 100 to 610 s each on 8 vCPUs (AMD EPYC).", "one route's r²SCAN+rVV10 relaxations and elastic bands in our DFT code, with starts and steps from PET-MAD (96 atoms): 594 s on 8 vCPUs (AMD EPYC).", "r²SCAN+rVV10 single points in our DFT code, with a search for lower electronic states and Bader charges (96 atoms): 1,278 s on 16 vCPUs (Intel Xeon).", "the phases, bands and saddle relaxed again in r²SCAN, in our DFT code, with steps from PET-MAD (96 atoms): 599 s on 8 vCPUs (AMD EPYC).", "r²SCAN single points in our DFT code, with a search for lower electronic states (96 atoms): 866 s on 16 vCPUs (Intel Xeon).", "the phases, bands and saddle relaxed again in PBEsol, in our DFT code, with steps from PET-MAD (96 atoms): 536 s on 8 vCPUs (AMD EPYC).", "PBEsol single points in our DFT code, with a search for lower electronic states (96 atoms): 104 s on 16 vCPUs (AMD EPYC).", "the phases, bands and saddle relaxed again in LDA, in our DFT code, with steps from PET-MAD (96 atoms): 533 s on 8 vCPUs (AMD EPYC).", "LDA single points in our DFT code, with a search for lower electronic states (96 atoms): 131 s on 16 vCPUs (Intel Xeon).", "HSE06 single points in our DFT code, with a search for lower electronic states (96 atoms): 3,344 s on 16 vCPUs (Intel Xeon)."]}